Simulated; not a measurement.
{"formula": "Ag2CdSiTe4", "space_group": "I-42m", "property": "infrared spectrum", "method": {"name": "r²SCAN+rVV10, from the harmonic vibrations at Γ and the Born charges, with the response to a field in r²SCAN", "program": "dft", "known_error": "In our tests of r²SCAN on 200 measured infrared and Raman lines of 41 crystals, half of the frequencies were within 1.6% and nine in ten within 7%, soft ones worst, but no intensity was compared with a measurement."}, "notes": ["By symmetry, the optical modes are 2A1 + 2B1, seen in Raman spectra alone; 4B2 + 6E, seen in both Raman and infrared spectra; and A2, seen in neither.", "The lines are at their harmonic, transverse frequencies. Stability away from Γ wasn't calculated. Only some are described one by one, mostly the strongest. Intensities are areas, averaged over directions and for a mole of the formula as it's written. A relative one has the largest as 100. Brackets give the direction of the field that is absorbed. Only the main shares of the kinetic energy are given. A line with no motion named may still stretch bonds.", "The values leave out spin–orbit coupling.", "The remaining notes are on the crystal's structure and ground state.", "r²SCAN+rVV10 puts Cu's and Ag's filled d levels too high, so such a compound's gap is typically 0.6 to 1.1 eV too narrow, and can close.", "With spin–orbit coupling a gap in r²SCAN+rVV10 is usually too narrow, so it needn't be nearer the real one than the gap without."], "caution": "Some of these results are doubtful; see the notes after them.", "values": {"infrared_active_lines": 10, "strongest_line_cm-1": null}, "structure": {"cell": {"a": 6.272, "c": 12.604}, "sites": [["Ag", "4d", 0, 0.5, 0.25], ["Cd", "2a", 0, 0, 0], ["Si", "2b", 0, 0, 0.5], ["Te", "8i", 0.2276, 0.2276, 0.3785]], "relaxed_in": "r²SCAN+rVV10", "starting_structure": "a calculated one, made by putting other elements into a structure from the Materials Project or the Crystallography Open Database and relaxing it with the learned potential PET-OMat"}, "ground_state": {"method": "r²SCAN+rVV10", "program": "dft", "energy_above_hull_meV_per_atom": 13, "magnetic_order": "none"}, "notes_on_the_results": {"notes": ["The response to a field didn't converge with the k-points. The DFT code puts the error of ε∞ at 0.63. So the spectrum's numbers are only as calculated, and none but the number of lines counts as a value.", "Of the other modes, the infrared spectrum allows those at 58 and 60 cm⁻¹, and forbids those at 35, 122, 125, 150 and 158 cm⁻¹.", "The Born charges, as means over directions and each element's atoms, are 1.10 for Ag, 2.41 for Cd, 2.38 for Si and −1.75 for Te.", "The highest longitudinal wave lies at 359 cm⁻¹."]}, "run_times": {"this_property": ["r²SCAN+rVV10 finite-difference Γ-point phonons with their ground state (8 atoms, 147 k-points): 2.4 min on 16 vCPUs (AMD EPYC).", "r²SCAN DFPT permittivity and Born charges with their ground state, 2 runs (8 atoms): 5.6 min (147 k-points, 320-point k-mesh for the field's response in a reduced basis) and 11 min (600 k-points, 600-point k-mesh for the field's response in a reduced basis) on 16 vCPUs (Intel Xeon).", "Together these used 5.1 vCPU-hours."]}}